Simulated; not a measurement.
{"material": "LaC₂ on 3C-SiC(001)", "family": "contacts to silicon carbide", "design": {"semiconductor": "3C-SiC", "face": "(001)", "contact": "LaC2"}, "name": "LaC₂ on 3C-SiC(001)", "semiconductor": "3C-SiC", "semiconductor_face": "(001)", "contact": "LaC2", "contact_structure": "relaxed from COD 4124622", "contact_space_group": "I4/mmm", "spin": "none, so any magnetic order is left out", "terminating_element": null, "segregated_element": null, "method": "Periodic cells of alternating semiconductor and contact, each with two interfaces and its own orientation of the contact, which takes the strain. The learned potential PET-MAD chose each cell's endings and arrangement. Our DFT code then relaxed all but the semiconductor's middle in r²SCAN (PAW, 480 eV). A barrier joins r²SCAN's Fermi level to the bulk's HSE06 band edges through the electrostatic potential in that middle, with spin–orbit coupling in the valence edge. It and the interface energy are means of the cell's two interfaces. The interface energy is against the bulk semiconductor and the strained contact, whose strain energy is the learned potential's, at the chemical potentials given, which are in the middle of any range that is left free, and against the pure element for any added atoms. That with no reservoir has each cell at the potentials that favour it least, of those that the two crystals allow. A relaxation has settled once its forces are under 0.12 eV/Å and the next step promises under 0.03 eV, or once they are under 0.35 eV/Å and two steps have gained under 0.03 eV.", "check_against_measurements": {"summary": "This method failed its comparison with measurements on such contacts. Against 8 published barriers of cleanly laid or reacted contacts on bare 6H-SiC, it was 0.39 eV off (root mean square), and 0.18 eV too high on average. Seven more, on oxygen-covered 3C-SiC, were 0.71 eV too low. Over all 15, the difference between two contacts was 0.51 eV off, which is worse than the 0.41 eV of predicting none, and had the right sign in only 12 of 23 pairs that differ by 0.2 eV or more. Most compounds, and interface energies, are unchecked. The calculated gaps are 0.11 to 0.14 eV under the measured ones in Hara's thesis (Kyoto University). So these values are this method's, and aren't known to be a real contact's.", "properties": {}}, "notes": ["every interface is clean and at 0 K; the search lets the outer 3 to 4 Å of each crystal mix, which for a reactive metal can take up most or all of the contact, as that may be only 11 Å thick", "the search is short and can miss the lowest arrangement, and the barriers have no image lowering or band bending", "the k-mesh is shifted to leave out the zone's centre, so states at a band's very edge aren't sampled; a negative barrier means that the Fermi level lies in the band, and its size is rough", "VASP supplied the band edges' small steps from the k-mesh to the true extrema, and the spin–orbit shift"], "caution": "Some of these results are doubtful; see the notes after them.", "electron_barrier_eV": 0.37, "hole_barrier_eV": 1.85, "hse06_band_gap_eV": 2.22, "interface_energy_J_per_m2": 1.74, "interface_energy_with_no_reservoir_J_per_m2": 2.15, "values_are": "means over the cells", "cells_without_a_result": 0, "barrier_standard_error_eV": 0.19, "barrier_standard_error_is": "from the 0.27 eV by which such a contact's cells usually scatter", "chemical_potentials_against_the_elements_eV": {"Si": -0.41, "C": -0.3, "La": -0.6}, "cells": [{"contact_face": "(101)", "contact_strains_percent": [5.6, -5.3], "area_angstrom2": 75.8, "formula": "C120La27Si88", "electron_barrier_eV": 0.56, "hole_barrier_eV": 1.67, "interface_energy_J_per_m2": 1.5, "rough_electron_barriers_at_the_semiconductors_upper_and_lower_faces_from_the_field_in_its_middle_eV": [0.47, 0.64], "k_mesh": [4, 2, 1], "largest_force_eV_per_angstrom": 0.074, "relaxation_settled": true, "thickest_mixed_layer_angstrom": 0.0, "contact_atoms": 67, "contact_atoms_over_3.6_angstrom_from_the_semiconductors": 55, "structure_from_the_learned_potential": {"lattice_angstrom": [[3.079, 6.157, 0.0], [-9.236, 6.157, 0.0], [1.969, -1.727, 40.272]], "species": ["C", "C", "C", "C", "C", "C", "C", "C", "C", "C", "La", "La", "La", "La", "La", "La", "Si", "Si", "Si", "Si", "Si", "Si", "Si", "Si", "C", "C", "C", "C", "C", "C", "C", "C", "Si", "Si", "Si", "Si", "Si", "Si", "Si", "Si", "C", "C", "C", "C", "C", "C", "C", "C", "Si", "Si", "Si", "Si", "Si", "Si", "Si", "Si", "C", "C", "C", "C", "C", "C", "C", "C", "Si", "Si", "Si", "Si", "Si", "Si", "Si", "Si", "C", "C", "C", "C", "C", "C", "C", "C", "Si", "Si", "Si", "Si", "Si", "Si", "Si", "Si", "C", "C", "C", "C", "C", "C", "C", "C", "Si", "Si", "Si", "Si", "Si", "Si", "Si", "Si", "C", "C", "C", "C", "C", "C", "C", "C", "Si", "Si", "Si", "Si", "Si", "Si", "Si", "Si", "C", "C", "C", "C", "C", "C", "C", "C", "Si", "Si", "Si", "Si", "Si", "Si", "Si", "Si", "C", "C", "C", "C", "C", "C", "C", "C", "Si", "Si", "Si", "Si", "Si", "Si", "Si", "Si", "C", "C", "C", "C", "C", "C", "C", "C", "Si", "Si", "Si", "Si", "Si", "Si", "Si", "Si", "C", "C", "C", "C", "C", "C", "C", "C", "Si", "Si", "Si", "Si", "Si", "Si", "Si", "Si", "La", "La", "La", "La", "La", "La", "C", "C", "C", "C", "C", "C", "C", "C", "C", "C", "La", "La", "La", "La", "La", "C", "C", "C", "C", "C", "C", "C", "C", "C", "C", "La", "La", "La", "La", "La", "C", "C", "C", "C", "C", "C", "C", "C", "C", "C", "La", "La", "La", "La", "La"], "cartesian_positions_angstrom": [[-5.642, 4.852, -15.015], [-6.043, 8.523, -14.955], [2.658, 6.217, -14.924], [-1.09, 3.962, -14.85], [-1.662, 7.423, -14.758], [-4.536, 5.022, -14.36], [-4.938, 8.655, -14.275], [-8.535, 6.352, -14.261], [0.018, 4.181, -14.148], [-0.56, 7.583, -14.089], [-2.542, 5.395, -13.132], [-6.702, 10.335, -13.107], [-0.917, 2.023, -13.1], [-2.795, 9.106, -12.941], [-6.346, 6.567, -12.939], [0.06, 6.139, -11.829], [-4.861, 10.757, -10.421], [-4.373, 7.72, -10.404], [-7.986, 7.767, -10.403], [-4.352, 4.622, -10.4], [-1.879, 7.733, -10.305], [-1.882, 4.535, -10.289], [1.874, 4.547, -10.238], [-1.229, 1.604, -10.211], [-7.704, 6.172, -9.336], [-4.602, 6.17, -9.302], [-1.533, 6.15, -9.284], [-4.617, 9.241, -9.279], [1.532, 6.15, -9.248], [-4.624, 3.109, -9.254], [-7.697, 9.206, -9.192], [-1.547, 3.094, -9.148], [-6.159, 6.165, -8.24], [-3.09, 9.272, -8.183], [-0.007, 6.158, -8.177], [-9.213, 6.158, -8.173], [-3.087, 6.166, -8.172], [-6.139, 9.204, -8.164], [-3.105, 3.067, -8.138], [0.01, 3.106, -8.119], [-6.164, 4.646, -7.102], [-3.079, 7.713, -7.097], [-6.149, 7.672, -7.091], [-6.147, 10.768, -7.09], [-3.089, 4.627, -7.078], [0.004, 1.537, -7.074], [-0.012, 7.683, -7.076], [0.002, 4.644, -7.063], [-4.616, 7.693, -5.995], [-4.629, 4.63, -5.994], [-4.613, 10.78, -5.994], [-7.687, 7.689, -5.99], [-1.549, 7.698, -5.988], [1.549, 4.624, -5.987], [-1.54, 1.534, -5.988], [-1.546, 4.626, -5.983], [1.542, 6.158, -4.897], [-1.541, 3.079, -4.904], [-4.617, 9.236, -4.906], [-7.696, 6.156, -4.898], [-7.694, 9.236, -4.905], [-1.544, 6.162, -4.896], [-4.621, 3.084, -4.905], [-4.618, 6.161, -4.898], [-6.157, 9.236, -3.81], [0.0, 0.0, -3.81], [-3.079, 6.157, -3.81], [-3.079, 9.236, -3.81], [-6.157, 6.157, -3.81], [0.0, 3.079, -3.81], [0.0, 6.157, -3.81], [-3.079, 3.079, -3.81], [-6.157, 10.775, -2.721], [0.0, 1.539, -2.721], [-3.079, 7.696, -2.721], [-6.157, 4.618, -2.721], [-6.157, 7.696, -2.721], [0.0, 4.618, -2.721], [0.0, 7.696, -2.721], [-3.079, 4.618, -2.721], [-4.618, 7.696, -1.633], [-4.618, 10.775, -1.633], [-1.539, 4.618, -1.633], [-1.539, 7.696, -1.633], [-4.618, 4.618, -1.633], [-7.696, 7.696, -1.633], [1.539, 4.618, -1.633], [-1.539, 1.539, -1.633], [-4.618, 9.236, -0.544], [-7.696, 6.157, -0.544], [-1.539, 6.157, -0.544], [-4.618, 3.079, -0.544], [-4.618, 6.157, -0.544], [1.539, 3.079, -0.544], [1.539, 6.157, -0.544], [-1.539, 3.079, -0.544], [-3.079, 6.157, 0.544], [-3.079, 9.236, 0.544], [0.0, 3.079, 0.544], [0.0, 6.157, 0.544], [-3.079, 3.079, 0.544], [-6.157, 6.157, 0.544], [-6.157, 9.236, 0.544], [0.0, 0.0, 0.544], [-3.079, 7.696, 1.633], [-6.157, 4.618, 1.633], [0.0, 4.618, 1.633], [0.0, 7.696, 1.633], [-3.079, 4.618, 1.633], [-6.157, 7.696, 1.633], [-6.157, 10.775, 1.633], [0.0, 1.539, 1.633], [-1.539, 4.618, 2.721], [-1.539, 7.696, 2.721], [-7.696, 7.696, 2.721], [1.539, 4.618, 2.721], [-1.539, 1.539, 2.721], [-4.618, 4.618, 2.721], [-4.618, 7.696, 2.721], [-4.618, 10.775, 2.721], [-1.539, 6.157, 3.81], [-4.618, 3.079, 3.81], [1.539, 3.079, 3.81], [1.539, 6.157, 3.81], [-1.539, 3.079, 3.81], [-4.618, 6.157, 3.81], [-4.618, 9.236, 3.81], [-7.696, 6.157, 3.81], [0.001, 3.076, 4.901], [0.0, 6.153, 4.896], [-6.157, 6.156, 4.895], [-6.156, 9.235, 4.9], [-9.235, 6.156, 4.897], [-3.079, 3.076, 4.899], [-3.078, 6.157, 4.894], [-3.079, 9.234, 4.9], [-3.079, 4.621, 5.985], [-0.001, 7.686, 5.987], [-3.08, 7.692, 5.989], [-6.154, 7.69, 5.99], [-6.158, 4.621, 5.99], [-6.157, 10.778, 5.993], [0.002, 4.616, 5.993], [0.001, 1.533, 5.994], [-1.543, 4.617, 7.075], [-1.54, 7.685, 7.074], [-7.69, 7.688, 7.078], [-4.617, 10.779, 7.079], [-4.616, 4.624, 7.074], [1.542, 4.621, 7.084], [-1.543, 1.526, 7.078], [-4.616, 7.685, 7.081], [-4.609, 3.081, 8.142], [-1.554, 3.069, 8.154], [-7.688, 9.228, 8.164], [-4.618, 9.233, 8.159], [-1.549, 6.147, 8.176], [-7.688, 6.157, 8.192], [-4.616, 6.154, 8.196], [1.542, 6.154, 8.198], [-0.014, 3.072, 9.212], [-3.059, 9.23, 9.209], [-3.09, 3.073, 9.249], [-6.149, 9.231, 9.251], [-0.02, 6.16, 9.276], [-9.223, 6.158, 9.28], [-6.151, 6.157, 9.292], [-3.073, 6.133, 9.294], [-0.033, 4.6, 10.291], [-3.049, 7.699, 10.298], [-6.132, 4.603, 10.326], [-0.005, 1.54, 10.344], [-0.042, 7.699, 10.349], [-6.135, 10.779, 10.364], [-6.154, 7.697, 10.394], [-3.078, 4.592, 10.399], [1.495, 4.395, 11.332], [-1.567, 1.837, 11.372], [-4.544, 7.965, 11.373], [-4.562, 10.423, 11.388], [-7.73, 8.121, 11.402], [-1.503, 4.286, 11.444], [-4.64, 4.287, 11.462], [-1.578, 7.911, 11.478], [-6.121, 12.269, 13.121], [-6.195, 6.429, 13.244], [-2.927, 5.404, 13.997], [-3.488, 9.064, 14.028], [0.813, 3.77, 14.122], [0.334, 7.705, 14.176], [-5.938, 10.429, 15.137], [-0.37, 1.697, 15.266], [-4.859, 6.931, 15.276], [-4.43, 3.314, 15.317], [-0.836, 5.581, 15.363], [-4.777, 10.806, 15.564], [0.826, 1.773, 15.78], [-3.328, 3.435, 16.0], [0.286, 5.708, 16.024], [-3.809, 7.1, 16.016], [-1.105, 3.616, 17.297], [-1.637, 7.384, 17.315], [-6.057, 8.532, 17.124], [-5.376, 4.963, 17.19], [2.561, 6.041, 17.233], [1.197, 3.918, 18.662], [-2.493, 1.526, 18.735], [-3.779, 8.996, 18.592], [-3.148, 5.242, 18.671], [-7.433, 6.444, 18.64], [-6.92, 10.266, 19.254], [-1.356, 1.661, 19.307], [-2.665, 9.118, 19.215], [-2.016, 5.373, 19.261], [-6.314, 6.637, 19.234], [-3.439, 3.264, 20.645], [-4.045, 6.981, 20.613], [-8.343, 8.178, 20.64], [-4.665, 10.668, 20.621], [0.286, 5.703, 20.649], [-1.153, 3.588, 22.033], [-1.754, 7.292, 22.02], [-6.114, 8.557, 21.997], [-5.476, 4.868, 22.021], [2.552, 6.079, 22.025], [-0.03, 3.773, 22.618], [-0.628, 7.416, 22.619], [-4.985, 8.706, 22.578], [-4.342, 5.013, 22.599], [-8.644, 6.256, 22.624], [-2.74, 9.011, 23.986], [-6.362, 6.622, 24.031], [-1.422, 1.643, 24.073], [-6.947, 10.321, 24.1], [-2.085, 5.309, 24.029]]}, "structure_relaxed_in_r2scan": {"lattice_angstrom": [[3.079, 6.157, 0.0], [-9.236, 6.157, 0.0], [1.932, -1.723, 40.289]], "species": ["C", "C", "C", "C", "C", "C", "C", "C", "C", "C", "La", "La", "La", "La", "La", "La", "Si", "Si", "Si", "Si", "Si", "Si", "Si", "Si", "C", "C", "C", "C", "C", "C", "C", "C", "Si", "Si", "Si", "Si", "Si", "Si", "Si", "Si", "C", "C", "C", "C", "C", "C", "C", "C", "Si", "Si", "Si", "Si", "Si", "Si", "Si", "Si", "C", "C", "C", "C", "C", "C", "C", "C", "Si", "Si", "Si", "Si", "Si", "Si", "Si", "Si", "C", "C", "C", "C", "C", "C", "C", "C", "Si", "Si", "Si", "Si", "Si", "Si", "Si", "Si", "C", "C", "C", "C", "C", "C", "C", "C", "Si", "Si", "Si", "Si", "Si", "Si", "Si", "Si", "C", "C", "C", "C", "C", "C", "C", "C", "Si", "Si", "Si", "Si", "Si", "Si", "Si", "Si", "C", "C", "C", "C", "C", "C", "C", "C", "Si", "Si", "Si", "Si", "Si", "Si", "Si", "Si", "C", "C", "C", "C", "C", "C", "C", "C", "Si", "Si", "Si", "Si", "Si", "Si", "Si", "Si", "C", "C", "C", "C", "C", "C", "C", "C", "Si", "Si", "Si", "Si", "Si", "Si", "Si", "Si", "C", "C", "C", "C", "C", "C", "C", "C", "Si", "Si", "Si", "Si", "Si", "Si", "Si", "Si", "La", "La", "La", "La", "La", "La", "C", "C", "C", "C", "C", "C", "C", "C", "C", "C", "La", "La", "La", "La", "La", "C", "C", "C", "C", "C", "C", "C", "C", "C", "C", "La", "La", "La", "La", "La", "C", "C", "C", "C", "C", "C", "C", "C", "C", "C", "La", "La", "La", "La", "La"], "cartesian_positions_angstrom": [[-5.612, 4.822, -14.999], [-6.031, 8.516, -14.939], [2.661, 6.175, -14.95], [-1.081, 3.87, -14.926], [-1.657, 7.415, -14.765], [-4.486, 5.056, -14.395], [-4.918, 8.664, -14.279], [-8.553, 6.319, -14.258], [0.069, 4.045, -14.274], [-0.534, 7.591, -14.132], [-2.448, 5.324, -13.198], [-6.808, 10.314, -13.129], [-0.974, 1.97, -13.133], [-2.795, 9.087, -12.94], [-6.319, 6.542, -12.925], [0.103, 6.178, -11.815], [-4.829, 10.758, -10.437], [-4.42, 7.715, -10.407], [-7.95, 7.775, -10.403], [-4.398, 4.623, -10.408], [-1.877, 7.715, -10.301], [-1.86, 4.548, -10.287], [1.848, 4.539, -10.223], [-1.204, 1.607, -10.195], [-7.701, 6.167, -9.34], [-4.604, 6.162, -9.292], [-1.547, 6.145, -9.267], [-4.623, 9.244, -9.274], [1.534, 6.15, -9.25], [-4.624, 3.094, -9.255], [-7.697, 9.214, -9.173], [-1.542, 3.096, -9.149], [-6.159, 6.161, -8.236], [-3.094, 9.271, -8.183], [-0.01, 6.156, -8.167], [-9.207, 6.156, -8.175], [-3.098, 6.16, -8.162], [-6.136, 9.201, -8.154], [-3.106, 3.06, -8.14], [0.01, 3.112, -8.109], [-6.164, 4.642, -7.094], [-3.08, 7.712, -7.089], [-6.149, 7.67, -7.082], [-6.148, 10.77, -7.084], [-3.09, 4.618, -7.072], [0.003, 1.536, -7.07], [-0.011, 7.683, -7.067], [0.001, 4.643, -7.05], [-4.616, 7.691, -5.992], [-4.629, 4.628, -5.992], [-4.614, 10.78, -5.993], [-7.688, 7.689, -5.989], [-1.55, 7.698, -5.986], [1.55, 4.625, -5.983], [-1.54, 1.534, -5.985], [-1.548, 4.624, -5.98], [1.542, 6.158, -4.892], [-1.54, 3.078, -4.9], [-4.617, 9.236, -4.903], [-7.696, 6.156, -4.895], [-7.694, 9.235, -4.902], [-1.545, 6.16, -4.894], [-4.622, 3.083, -4.902], [-4.617, 6.159, -4.895], [-6.157, 9.236, -3.81], [0.0, 0.0, -3.81], [-3.079, 6.157, -3.81], [-3.079, 9.236, -3.81], [-6.157, 6.157, -3.81], [0.0, 3.079, -3.81], [0.0, 6.157, -3.81], [-3.079, 3.079, -3.81], [-6.157, 10.775, -2.721], [0.0, 1.539, -2.721], [-3.079, 7.696, -2.721], [-6.157, 4.618, -2.721], [-6.157, 7.696, -2.721], [0.0, 4.618, -2.721], [0.0, 7.696, -2.721], [-3.079, 4.618, -2.721], [-4.618, 7.696, -1.633], [-4.618, 10.775, -1.633], [-1.539, 4.618, -1.633], [-1.539, 7.696, -1.633], [-4.618, 4.618, -1.633], [-7.696, 7.696, -1.633], [1.539, 4.618, -1.633], [-1.539, 1.539, -1.633], [-4.618, 9.236, -0.544], [-7.696, 6.157, -0.544], [-1.539, 6.157, -0.544], [-4.618, 3.079, -0.544], [-4.618, 6.157, -0.544], [1.539, 3.079, -0.544], [1.539, 6.157, -0.544], [-1.539, 3.079, -0.544], [-3.079, 6.157, 0.544], [-3.079, 9.236, 0.544], [0.0, 3.079, 0.544], [0.0, 6.157, 0.544], [-3.079, 3.079, 0.544], [-6.157, 6.157, 0.544], [-6.157, 9.236, 0.544], [0.0, 0.0, 0.544], [-3.079, 7.696, 1.633], [-6.157, 4.618, 1.633], [0.0, 4.618, 1.633], [0.0, 7.696, 1.633], [-3.079, 4.618, 1.633], [-6.157, 7.696, 1.633], [-6.157, 10.775, 1.633], [0.0, 1.539, 1.633], [-1.539, 4.618, 2.721], [-1.539, 7.696, 2.721], [-7.696, 7.696, 2.721], [1.539, 4.618, 2.721], [-1.539, 1.539, 2.721], [-4.618, 4.618, 2.721], [-4.618, 7.696, 2.721], [-4.618, 10.775, 2.721], [-1.539, 6.157, 3.81], [-4.618, 3.079, 3.81], [1.539, 3.079, 3.81], [1.539, 6.157, 3.81], [-1.539, 3.079, 3.81], [-4.618, 6.157, 3.81], [-4.618, 9.236, 3.81], [-7.696, 6.157, 3.81], [0.001, 3.078, 4.9], [0.0, 6.155, 4.894], [-6.157, 6.157, 4.894], [-6.156, 9.236, 4.9], [-9.235, 6.158, 4.896], [-3.079, 3.078, 4.899], [-3.078, 6.158, 4.893], [-3.079, 9.236, 4.899], [-3.079, 4.625, 5.982], [-0.0, 7.688, 5.983], [-3.079, 7.694, 5.986], [-6.154, 7.692, 5.986], [-6.158, 4.623, 5.986], [-6.157, 10.781, 5.989], [0.002, 4.62, 5.989], [0.003, 1.536, 5.99], [-1.543, 4.623, 7.07], [-1.539, 7.687, 7.071], [-7.689, 7.692, 7.072], [-4.617, 10.783, 7.075], [-4.616, 4.63, 7.07], [1.542, 4.627, 7.079], [-1.543, 1.53, 7.072], [-4.616, 7.686, 7.076], [-4.606, 3.086, 8.13], [-1.554, 3.073, 8.14], [-7.688, 9.233, 8.155], [-4.618, 9.234, 8.149], [-1.547, 6.152, 8.171], [-7.687, 6.163, 8.181], [-4.618, 6.158, 8.19], [1.541, 6.16, 8.188], [-0.017, 3.086, 9.2], [-3.055, 9.231, 9.197], [-3.088, 3.08, 9.242], [-6.148, 9.238, 9.24], [-0.018, 6.17, 9.272], [-9.222, 6.169, 9.269], [-6.154, 6.157, 9.288], [-3.073, 6.137, 9.289], [-0.026, 4.602, 10.286], [-3.045, 7.711, 10.286], [-6.134, 4.594, 10.317], [-0.01, 1.562, 10.33], [-0.036, 7.714, 10.341], [-6.131, 10.782, 10.35], [-6.158, 7.71, 10.391], [-3.071, 4.591, 10.378], [1.498, 4.44, 11.338], [-1.57, 1.79, 11.392], [-4.524, 7.959, 11.373], [-4.562, 10.457, 11.398], [-7.741, 8.094, 11.407], [-1.502, 4.393, 11.475], [-4.628, 4.328, 11.468], [-1.574, 7.881, 11.491], [-6.149, 12.268, 13.205], [-6.126, 6.456, 13.271], [-2.92, 5.369, 14.097], [-3.488, 9.048, 14.056], [0.868, 3.81, 14.156], [0.337, 7.731, 14.196], [-5.906, 10.439, 15.197], [-0.355, 1.726, 15.306], [-4.876, 6.939, 15.331], [-4.478, 3.274, 15.382], [-0.826, 5.592, 15.424], [-4.74, 10.733, 15.685], [0.825, 1.843, 15.844], [-3.344, 3.426, 16.022], [0.316, 5.742, 16.045], [-3.83, 7.111, 16.079], [-1.14, 3.631, 17.332], [-1.659, 7.401, 17.361], [-6.063, 8.544, 17.233], [-5.404, 4.931, 17.25], [2.573, 6.048, 17.272], [1.175, 3.928, 18.686], [-2.498, 1.526, 18.765], [-3.801, 8.969, 18.642], [-3.161, 5.215, 18.696], [-7.439, 6.445, 18.657], [-6.939, 10.273, 19.288], [-1.358, 1.656, 19.332], [-2.684, 9.107, 19.271], [-2.036, 5.391, 19.294], [-6.332, 6.624, 19.286], [-3.454, 3.255, 20.69], [-4.054, 6.969, 20.642], [-8.354, 8.185, 20.663], [-4.686, 10.659, 20.638], [0.28, 5.7, 20.679], [-1.16, 3.582, 22.019], [-1.762, 7.288, 22.025], [-6.121, 8.548, 22.01], [-5.473, 4.845, 22.048], [2.552, 6.066, 22.028], [-0.043, 3.774, 22.636], [-0.634, 7.412, 22.634], [-4.988, 8.691, 22.589], [-4.343, 5.017, 22.636], [-8.646, 6.254, 22.636], [-2.75, 8.981, 23.996], [-6.372, 6.601, 24.028], [-1.436, 1.646, 24.034], [-6.997, 10.298, 24.07], [-2.073, 5.317, 24.018]]}}, {"contact_face": "(001)", "contact_strains_percent": [-1.5, -1.5], "area_angstrom2": 75.8, "formula": "C117La20Si81", "electron_barrier_eV": 0.19, "hole_barrier_eV": 2.03, "interface_energy_J_per_m2": 1.98, "rough_electron_barriers_at_the_semiconductors_upper_and_lower_faces_from_the_field_in_its_middle_eV": [0.37, 0.01], "k_mesh": [4, 4, 1], "largest_force_eV_per_angstrom": 0.199, "relaxation_settled": true, "thickest_mixed_layer_angstrom": 0.0, "contact_atoms": 60, "contact_atoms_over_3.6_angstrom_from_the_semiconductors": 30, "structure_from_the_learned_potential": {"lattice_angstrom": [[6.157, 6.157, 0.0], [-6.157, 6.157, 0.0], [1.754, -3.846, 35.243]], "species": ["C", "C", "C", "C", "La", "La", "C", "La", "La", "La", "C", "C", "C", "C", "C", "C", "Si", "Si", "Si", "Si", "Si", "Si", "Si", "Si", "C", "C", "C", "C", "C", "C", "C", "C", "Si", "Si", "Si", "Si", "Si", "Si", "Si", "Si", "C", "C", "C", "C", "C", "C", "C", "C", "Si", "Si", "Si", "Si", "Si", "Si", "Si", "Si", "C", "C", "C", "C", "C", "C", "C", "C", "Si", "Si", "Si", "Si", "Si", "Si", "Si", "Si", "C", "C", "C", "C", "C", "C", "C", "C", "Si", "Si", "Si", "Si", "Si", "Si", "Si", "Si", "C", "C", "C", "C", "C", "C", "C", "C", "Si", "Si", "Si", "Si", "Si", "Si", "Si", "Si", "C", "C", "C", "C", "C", "C", "C", "C", "Si", "Si", "Si", "Si", "Si", "Si", "Si", "Si", "C", "C", "C", "C", "C", "C", "C", "C", "Si", "Si", "Si", "Si", "Si", "Si", "Si", "Si", "C", "C", "C", "C", "C", "C", "C", "C", "Si", "Si", "Si", "Si", "Si", "Si", "Si", "Si", "C", "C", "C", "C", "C", "C", "C", "C", "Si", "Si", "Si", "Si", "Si", "Si", "Si", "Si", "C", "C", "C", "C", "Si", "C", "C", "C", "C", "C", "C", "La", "La", "La", "La", "C", "La", "C", "C", "C", "C", "C", "C", "C", "C", "La", "La", "La", "La", "La", "C", "C", "C", "C", "C", "C", "C", "C", "C", "C", "La", "La", "La", "La", "La", "C", "C", "C", "C", "C"], "cartesian_positions_angstrom": [[-0.444, 6.324, -13.568], [-4.182, 7.541, -13.505], [-1.666, 2.473, -13.436], [0.932, 10.08, -13.327], [2.119, 7.536, -13.03], [-2.808, 5.084, -13.088], [3.071, 5.025, -13.085], [5.644, 6.201, -12.99], [0.665, 3.849, -13.036], [-1.723, 8.916, -12.999], [-0.293, 6.717, -12.342], [-4.327, 7.55, -12.207], [-1.618, 2.382, -12.107], [1.045, 10.262, -12.032], [2.989, 4.812, -11.687], [-0.082, 7.536, -11.261], [4.149, 7.833, -10.416], [4.503, 4.639, -10.421], [-4.342, 4.534, -10.382], [-4.076, 7.68, -10.395], [-1.613, 4.606, -10.346], [1.556, 4.666, -10.345], [1.546, 7.687, -10.17], [-1.614, 7.681, -10.138], [4.582, 6.22, -9.392], [-4.576, 6.149, -9.385], [1.59, 3.061, -9.355], [-1.588, 3.075, -9.25], [-1.544, 9.306, -9.234], [1.531, 9.259, -9.207], [1.534, 6.126, -9.184], [-1.538, 6.112, -9.166], [0.007, 0.036, -8.284], [0.006, 3.049, -8.236], [3.091, 6.159, -8.153], [-0.008, 9.286, -8.148], [3.077, 3.101, -8.15], [-3.088, 6.128, -8.14], [-3.084, 3.089, -8.11], [-0.003, 6.131, -8.112], [0.01, 1.532, -7.138], [-0.004, 10.833, -7.115], [-3.091, 7.697, -7.092], [0.008, 4.575, -7.09], [-0.004, 7.713, -7.082], [3.086, 4.627, -7.074], [3.084, 7.692, -7.069], [-3.095, 4.618, -7.046], [1.531, 1.54, -6.0], [-1.523, 1.536, -5.999], [4.627, 4.634, -5.99], [-1.544, 7.7, -5.988], [1.539, 4.611, -5.984], [1.522, 10.792, -5.98], [1.536, 7.699, -5.98], [-1.533, 4.606, -5.982], [-1.535, 3.071, -4.904], [-1.537, 6.156, -4.908], [-4.622, 6.167, -4.901], [1.539, 3.074, -4.905], [1.536, 6.155, -4.904], [1.533, 9.243, -4.904], [-1.537, 9.243, -4.909], [4.622, 6.163, -4.904], [0.0, 0.0, -3.81], [0.0, 3.079, -3.81], [-3.079, 3.079, -3.81], [-3.079, 6.157, -3.81], [3.079, 3.079, -3.81], [3.079, 6.157, -3.81], [0.0, 6.157, -3.81], [0.0, 9.236, -3.81], [0.0, 1.539, -2.721], [0.0, 4.618, -2.721], [-3.079, 4.618, -2.721], [-3.079, 7.696, -2.721], [3.079, 4.618, -2.721], [3.079, 7.696, -2.721], [0.0, 7.696, -2.721], [0.0, 10.775, -2.721], [1.539, 10.775, -1.633], [1.539, 1.539, -1.633], [4.618, 7.696, -1.633], [-1.539, 4.618, -1.633], [-1.539, 7.696, -1.633], [4.618, 4.618, -1.633], [1.539, 4.618, -1.633], [1.539, 7.696, -1.633], [-4.618, 6.157, -0.544], [1.539, 3.079, -0.544], [-1.539, 3.079, -0.544], [-1.539, 6.157, -0.544], [-1.539, 9.236, -0.544], [4.618, 6.157, -0.544], [1.539, 6.157, -0.544], [1.539, 9.236, -0.544], [-3.079, 3.079, 0.544], [-3.079, 6.157, 0.544], [0.0, 0.0, 0.544], [0.0, 3.079, 0.544], [0.0, 6.157, 0.544], [0.0, 9.236, 0.544], [3.079, 3.079, 0.544], [3.079, 6.157, 0.544], [-3.079, 4.618, 1.633], [-3.079, 7.696, 1.633], [0.0, 1.539, 1.633], [0.0, 4.618, 1.633], [0.0, 7.696, 1.633], [0.0, 10.775, 1.633], [3.079, 4.618, 1.633], [3.079, 7.696, 1.633], [4.618, 7.696, 2.721], [-1.539, 4.618, 2.721], [-4.618, 4.618, 2.721], [1.539, 1.539, 2.721], [1.539, 4.618, 2.721], [1.539, 7.696, 2.721], [-1.539, 7.696, 2.721], [4.618, 4.618, 2.721], [-1.539, 3.079, 3.81], [-1.539, 6.157, 3.81], [-4.618, 6.157, 3.81], [1.539, 3.079, 3.81], [1.539, 6.157, 3.81], [1.539, 9.236, 3.81], [-1.539, 9.236, 3.81], [4.618, 6.157, 3.81], [0.004, -0.006, 4.893], [-0.001, 3.089, 4.9], [-3.08, 3.089, 4.902], [-3.081, 6.149, 4.897], [3.076, 3.072, 4.899], [3.075, 6.158, 4.896], [0.004, 6.143, 4.893], [0.006, 9.235, 4.901], [0.002, 1.542, 5.965], [0.012, 7.672, 5.968], [3.072, 7.707, 5.982], [3.065, 4.613, 5.989], [-3.089, 7.675, 5.992], [0.023, 10.78, 6.001], [-3.068, 4.63, 6.019], [-0.013, 4.625, 6.02], [-1.52, 7.652, 7.036], [-1.534, 1.56, 7.038], [4.615, 4.612, 7.05], [1.512, 1.53, 7.068], [1.536, 7.7, 7.072], [1.536, 4.616, 7.096], [-4.589, 4.622, 7.12], [-1.553, 4.627, 7.141], [-1.506, 9.172, 8.054], [4.621, 6.189, 8.094], [1.498, 3.069, 8.182], [1.549, 9.229, 8.183], [1.532, 6.152, 8.19], [-1.526, 3.069, 8.182], [-4.623, 6.174, 8.234], [-1.534, 6.172, 8.286], [-3.046, 8.95, 9.109], [3.108, 6.446, 9.2], [-0.019, 9.263, 9.208], [6.105, 6.126, 9.237], [-3.107, 6.567, 9.307], [-0.022, 3.063, 9.298], [3.094, 8.953, 9.31], [0.046, 6.19, 9.331], [-0.341, 10.76, 10.189], [0.154, 7.757, 10.376], [-0.127, 1.508, 10.368], [0.024, 4.613, 10.4], [3.965, 4.486, 10.448], [-3.332, 6.125, 11.138], [0.851, 8.173, 11.475], [-0.784, 1.373, 11.558], [0.043, 4.79, 11.744], [3.73, 3.923, 12.126], [-3.626, 6.136, 12.396], [-2.386, 3.667, 12.365], [1.436, 2.536, 12.496], [0.098, 11.101, 12.624], [2.496, 6.187, 12.659], [1.274, 8.606, 12.631], [-1.309, 7.455, 12.728], [4.977, 7.396, 12.79], [0.044, 4.968, 13.034], [-2.38, 9.911, 13.417], [-2.46, 3.68, 15.036], [2.506, 6.205, 15.208], [1.294, 2.395, 15.062], [0.134, 11.102, 15.239], [-1.167, 7.357, 15.292], [-3.612, 6.146, 15.789], [1.281, 8.606, 15.829], [0.063, 4.9, 15.758], [4.98, 7.386, 15.708], [-2.4, 9.835, 15.897], [-2.416, 3.682, 16.324], [2.521, 6.15, 16.496], [1.287, 2.437, 16.353], [0.061, 11.068, 16.519], [-1.16, 7.362, 16.582], [-3.636, 6.135, 18.328], [1.299, 8.599, 18.402], [0.06, 4.893, 18.381], [4.984, 7.382, 18.292], [-2.422, 9.829, 18.444], [1.293, 2.443, 18.994], [0.072, 11.042, 19.139], [-1.192, 7.371, 19.217], [-2.41, 3.679, 19.038], [2.541, 6.146, 19.121], [-3.652, 6.156, 19.615], [1.273, 8.549, 19.692], [0.064, 4.959, 19.664], [5.018, 7.366, 19.577], [-2.391, 9.846, 19.724]]}, "structure_relaxed_in_r2scan": {"lattice_angstrom": [[6.157, 6.157, 0.0], [-6.157, 6.157, 0.0], [1.761, -3.858, 35.313]], "species": ["C", "C", "C", "C", "La", "La", "C", "La", "La", "La", "C", "C", "C", "C", "C", "C", "Si", "Si", "Si", "Si", "Si", "Si", "Si", "Si", "C", "C", "C", "C", "C", "C", "C", "C", "Si", "Si", "Si", "Si", "Si", "Si", "Si", "Si", "C", "C", "C", "C", "C", "C", "C", "C", "Si", "Si", "Si", "Si", "Si", "Si", "Si", "Si", "C", "C", "C", "C", "C", "C", "C", "C", "Si", "Si", "Si", "Si", "Si", "Si", "Si", "Si", "C", "C", "C", "C", "C", "C", "C", "C", "Si", "Si", "Si", "Si", "Si", "Si", "Si", "Si", "C", "C", "C", "C", "C", "C", "C", "C", "Si", "Si", "Si", "Si", "Si", "Si", "Si", "Si", "C", "C", "C", "C", "C", "C", "C", "C", "Si", "Si", "Si", "Si", "Si", "Si", "Si", "Si", "C", "C", "C", "C", "C", "C", "C", "C", "Si", "Si", "Si", "Si", "Si", "Si", "Si", "Si", "C", "C", "C", "C", "C", "C", "C", "C", "Si", "Si", "Si", "Si", "Si", "Si", "Si", "Si", "C", "C", "C", "C", "C", "C", "C", "C", "Si", "Si", "Si", "Si", "Si", "Si", "Si", "Si", "C", "C", "C", "C", "Si", "C", "C", "C", "C", "C", "C", "La", "La", "La", "La", "C", "La", "C", "C", "C", "C", "C", "C", "C", "C", "La", "La", "La", "La", "La", "C", "C", "C", "C", "C", "C", "C", "C", "C", "C", "La", "La", "La", "La", "La", "C", "C", "C", "C", "C"], "cartesian_positions_angstrom": [[-0.415, 6.286, -13.558], [-4.158, 7.562, -13.524], [-1.654, 2.484, -13.428], [0.895, 10.025, -13.358], [2.137, 7.596, -13.069], [-2.811, 5.134, -13.122], [3.061, 5.004, -13.066], [5.729, 6.166, -12.996], [0.657, 3.836, -13.063], [-1.669, 8.903, -13.047], [-0.275, 6.714, -12.346], [-4.299, 7.576, -12.217], [-1.55, 2.222, -12.125], [1.114, 10.243, -12.068], [2.969, 4.787, -11.708], [-0.091, 7.542, -11.263], [4.149, 7.828, -10.414], [4.543, 4.608, -10.436], [-4.365, 4.527, -10.412], [-4.082, 7.671, -10.406], [-1.504, 4.631, -10.343], [1.448, 4.648, -10.338], [1.539, 7.69, -10.186], [-1.607, 7.669, -10.127], [4.583, 6.213, -9.404], [-4.576, 6.138, -9.381], [1.59, 3.042, -9.337], [-1.584, 3.076, -9.245], [-1.544, 9.292, -9.211], [1.525, 9.262, -9.2], [1.532, 6.126, -9.183], [-1.524, 6.114, -9.136], [0.006, 0.031, -8.289], [0.004, 3.036, -8.231], [3.088, 6.152, -8.168], [-0.006, 9.285, -8.143], [3.075, 3.095, -8.147], [-3.083, 6.125, -8.14], [-3.084, 3.086, -8.118], [0.003, 6.136, -8.102], [0.007, 1.523, -7.125], [-0.004, 10.831, -7.105], [-3.091, 7.692, -7.079], [0.01, 4.571, -7.081], [0.001, 7.715, -7.068], [3.086, 4.625, -7.073], [3.083, 7.687, -7.068], [-3.093, 4.613, -7.044], [1.531, 1.535, -5.998], [-1.528, 1.532, -6.0], [4.626, 4.633, -5.992], [-1.543, 7.698, -5.986], [1.539, 4.61, -5.985], [1.523, 10.79, -5.982], [1.539, 7.698, -5.98], [-1.532, 4.603, -5.984], [-1.536, 3.068, -4.901], [-1.536, 6.153, -4.904], [-4.622, 6.164, -4.896], [1.539, 3.073, -4.902], [1.536, 6.153, -4.9], [1.534, 9.241, -4.9], [-1.537, 9.242, -4.905], [4.621, 6.161, -4.9], [0.0, 0.0, -3.81], [0.0, 3.079, -3.81], [-3.079, 3.079, -3.81], [-3.079, 6.157, -3.81], [3.079, 3.079, -3.81], [3.079, 6.157, -3.81], [0.0, 6.157, -3.81], [0.0, 9.236, -3.81], [0.0, 1.539, -2.721], [0.0, 4.618, -2.721], [-3.079, 4.618, -2.721], [-3.079, 7.696, -2.721], [3.079, 4.618, -2.721], [3.079, 7.696, -2.721], [0.0, 7.696, -2.721], [0.0, 10.775, -2.721], [1.539, 10.775, -1.633], [1.539, 1.539, -1.633], [4.618, 7.696, -1.633], [-1.539, 4.618, -1.633], [-1.539, 7.696, -1.633], [4.618, 4.618, -1.633], [1.539, 4.618, -1.633], [1.539, 7.696, -1.633], [-4.618, 6.157, -0.544], [1.539, 3.079, -0.544], [-1.539, 3.079, -0.544], [-1.539, 6.157, -0.544], [-1.539, 9.236, -0.544], [4.618, 6.157, -0.544], [1.539, 6.157, -0.544], [1.539, 9.236, -0.544], [-3.079, 3.079, 0.544], [-3.079, 6.157, 0.544], [0.0, 0.0, 0.544], [0.0, 3.079, 0.544], [0.0, 6.157, 0.544], [0.0, 9.236, 0.544], [3.079, 3.079, 0.544], [3.079, 6.157, 0.544], [-3.079, 4.618, 1.633], [-3.079, 7.696, 1.633], [0.0, 1.539, 1.633], [0.0, 4.618, 1.633], [0.0, 7.696, 1.633], [0.0, 10.775, 1.633], [3.079, 4.618, 1.633], [3.079, 7.696, 1.633], [4.618, 7.696, 2.721], [-1.539, 4.618, 2.721], [-4.618, 4.618, 2.721], [1.539, 1.539, 2.721], [1.539, 4.618, 2.721], [1.539, 7.696, 2.721], [-1.539, 7.696, 2.721], [4.618, 4.618, 2.721], [-1.539, 3.079, 3.81], [-1.539, 6.157, 3.81], [-4.618, 6.157, 3.81], [1.539, 3.079, 3.81], [1.539, 6.157, 3.81], [1.539, 9.236, 3.81], [-1.539, 9.236, 3.81], [4.618, 6.157, 3.81], [0.005, -0.005, 4.894], [-0.0, 3.09, 4.9], [-3.081, 3.09, 4.906], [-3.083, 6.152, 4.901], [3.075, 3.078, 4.902], [3.074, 6.163, 4.902], [0.003, 6.145, 4.894], [0.006, 9.238, 4.901], [-0.0, 1.541, 5.956], [0.011, 7.677, 5.96], [3.068, 7.711, 5.983], [3.067, 4.62, 5.99], [-3.092, 7.684, 5.988], [0.022, 10.781, 5.996], [-3.071, 4.63, 6.014], [-0.011, 4.626, 6.011], [-1.518, 7.67, 7.026], [-1.533, 1.571, 7.041], [4.619, 4.627, 7.054], [1.503, 1.54, 7.065], [1.528, 7.711, 7.081], [1.534, 4.625, 7.1], [-4.594, 4.617, 7.124], [-1.55, 4.619, 7.134], [-1.51, 9.189, 8.05], [4.627, 6.2, 8.089], [1.492, 3.075, 8.175], [1.541, 9.233, 8.189], [1.528, 6.16, 8.184], [-1.53, 3.068, 8.176], [-4.627, 6.176, 8.22], [-1.529, 6.182, 8.245], [-3.05, 8.978, 9.111], [3.108, 6.479, 9.191], [-0.03, 9.283, 9.218], [6.107, 6.139, 9.256], [-3.091, 6.558, 9.246], [-0.035, 3.076, 9.302], [3.092, 8.987, 9.346], [0.03, 6.2, 9.319], [-0.363, 10.775, 10.212], [0.091, 7.762, 10.356], [-0.091, 1.528, 10.367], [-0.019, 4.634, 10.375], [3.949, 4.547, 10.454], [-3.281, 6.129, 11.067], [0.813, 8.161, 11.442], [-0.752, 1.385, 11.553], [0.049, 4.789, 11.717], [3.626, 4.033, 12.161], [-3.653, 6.123, 12.283], [-2.367, 3.635, 12.41], [1.442, 2.542, 12.613], [0.057, 11.06, 12.733], [2.488, 6.204, 12.817], [1.254, 8.577, 12.59], [-1.22, 7.383, 12.88], [4.971, 7.385, 12.768], [0.046, 4.916, 13.015], [-2.274, 9.741, 13.368], [-2.469, 3.645, 15.081], [2.505, 6.146, 15.301], [1.297, 2.378, 15.136], [0.116, 11.092, 15.325], [-1.16, 7.272, 15.393], [-3.606, 6.116, 15.902], [1.269, 8.556, 15.952], [0.078, 4.853, 15.784], [4.966, 7.361, 15.753], [-2.373, 9.779, 15.918], [-2.436, 3.648, 16.375], [2.546, 6.109, 16.597], [1.303, 2.424, 16.431], [0.081, 11.046, 16.611], [-1.145, 7.348, 16.694], [-3.616, 6.13, 18.411], [1.309, 8.585, 18.505], [0.046, 4.87, 18.418], [5.011, 7.376, 18.339], [-2.415, 9.842, 18.477], [1.299, 2.44, 19.044], [0.08, 11.04, 19.221], [-1.192, 7.39, 19.285], [-2.393, 3.67, 19.116], [2.567, 6.153, 19.206], [-3.622, 6.148, 19.698], [1.279, 8.55, 19.795], [0.076, 4.993, 19.697], [5.046, 7.401, 19.626], [-2.39, 9.856, 19.758]]}}], "notes_on_the_results": {"notes": ["at electron barriers under 0.02 eV the Fermi level is inside r²SCAN's own conduction band, whose electrons may hold the barrier up", "the search could add or remove atoms at the chemical potentials given, as if from a reservoir, and the interface energy includes what that gained; had the two crystals been their only source, with pure elements left over, the same cells would give 2.15 J/m², or less if those elements reacted in turn"]}, "run_times": ["structure search with the learned potential PET-MAD, 3 runs (171 to 235 atoms): 542 to 711 s each on 16 vCPUs (Intel Xeon).", "r²SCAN relaxation in our DFT code, 2 runs (218 to 235 atoms): 243 to 290 s each on 16 vCPUs (AMD EPYC, Intel Xeon).", "r²SCAN single point in our DFT code (235 atoms): 526 s on 16 vCPUs (AMD EPYC).", "r²SCAN single point in our DFT code (218 atoms): 354 s on 16 vCPUs (AMD EPYC)."]}